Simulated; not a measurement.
{"formula": "Zn4Se3S", "space_group": "R3m", "property": "Bader charges", "method": {"name": "r²SCAN, with Bader's analysis of the density", "program": "our DFT code", "known_error": "In our tests on over 100 crystals, our DFT code's and VASP's mean charges of an element differed by 0.01 e in the median, and by about 0.3 e at most, in perchlorates, where our DFT code's match a calculation with all the electrons."}, "notes": ["Sites are numbered by element in the order of the structure's list, and are given only where an element's atoms differ by 0.05 e or more.", "A Bader charge is not an oxidation state: in a salt it's usually smaller, and in an alloy it also counts how the atoms share the space.", "Our own script averages the atoms' charges, and gives any maximum of the density on a bond between two like atoms of a non-metal or metalloid to those atoms.", "The remaining notes are on the crystal's structure and ground state.", "The gap in r²SCAN is typically 20 to 30% too narrow, by our tests."], "structure": {"cell": {"a": 3.957, "c": 38.791}, "sites": [["Zn", "3a", 0, 0, 0], ["Zn", "3a", 0, 0, 0.2482], ["Zn", "3a", 0, 0, 0.4966], ["Zn", "3a", 0, 0, 0.7448], ["Se", "3a", 0, 0, 0.3114], ["Se", "3a", 0, 0, 0.5598], ["Se", "3a", 0, 0, 0.8082], ["S", "3a", 0, 0, 0.0602]], "relaxed_in": "r²SCAN", "starting_structure": "a calculated one from the Alexandria database"}, "values": {"mean_charges_e": {"Zn": 0.87, "Se": -0.83, "S": -0.96}, "charges_of_unlike_sites_e": {"Zn1": 0.86, "Zn2": 0.83, "Zn3": 0.83, "Zn4": 0.94}, "mean_basin_volumes_Å3": {"Zn": 14.3, "Se": 30.2, "S": 27.6}}, "ground_state": {"method": "r²SCAN", "program": "our DFT code", "energy_above_hull_meV_per_atom": 9, "magnetic_order": "none"}, "run_times": {"this_property": ["Our DFT code, r²SCAN single point with Bader charges (8 atoms, 256 k-points): 11 s on 4 vCPUs (AMD EPYC)."]}}